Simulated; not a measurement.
{"formula": "TlMnFe2Cl8", "space_group": "P1", "property": "band gap", "method": {"name": "HSE06, without phonons or spin–orbit coupling, but for the values that name the coupling", "program": "dft", "known_error": "In our tests on 44 magnetic insulators of 3d metals, HSE06 missed the measured gap, mostly an edge of absorption, by 0.7 eV on average, and was usually too wide."}, "notes": ["The least direct gap is taken within one spin.", "HSE06's band edges were sought on its k-mesh, at points where the ground state's bands lie at or near their edges, and where its own levels pointed to a narrower gap. So a place that symmetry doesn't fix is usually taken from those bands, and is only rough.", "That is with the moments along c, and is only an estimate, since a magnet's band edges may be other states in the two methods.", "Coordinates of k are in the reciprocal axes of the conventional cell.", "The remaining notes are on the crystal's structure and ground state.", "r²SCAN+U+rVV10 can choose the wrong magnetic order, or give one to a crystal that really has none.", "With a U, an order of the d orbitals can distort a crystal far more than it really does."], "caution": "The crystal's structure or ground state is in some doubt; see the notes after the results.", "structure": {"cell": {"a": 6.14, "b": 6.144, "c": 9.034, "alpha": 82.67, "beta": 83.17, "gamma": 70.56}, "sites": [["Tl", "1a", 0, 0, 0], ["Mn", "1a", 0.0007, 0.9652, 0.4764], ["Fe", "1a", 0.3689, 0.3352, 0.2689], ["Fe", "1a", 0.5983, 0.5602, 0.7008], ["Cl", "1a", 0.2132, 0.6867, 0.6964], ["Cl", "1a", 0.238, 0.2056, 0.5011], ["Cl", "1a", 0.2646, 0.7423, 0.2797], ["Cl", "1a", 0.3324, 0.2648, 0.0356], ["Cl", "1a", 0.6959, 0.6328, 0.9085], ["Cl", "1a", 0.7155, 0.1765, 0.691], ["Cl", "1a", 0.7447, 0.7135, 0.4927], ["Cl", "1a", 0.7762, 0.2437, 0.2828]], "relaxed_in": "r²SCAN+U+rVV10 (U = 1.7 eV on Mn and 2.5 eV on Fe)", "starting_structure": "a calculated one from the Alexandria database"}, "values": {"band_gap_eV": 1.5, "gap_type": "indirect, but nearly direct", "valence_top_at": "zone-boundary point k = (0, 0.5, 0.5)", "conduction_bottom_at": "near k = (0.3, −0.37, 0.45)", "least_direct_gap_eV": 1.53, "least_direct_gap_at": "zone-boundary point k = (0, 0.5, 0.5)", "band_gap_with_spin_orbit_eV": 1.5, "sizes_of_the_largest_moments_within_atomic_spheres_μB": {"Mn": 4.4, "Fe": 3.91, "Cl": 0.17}}, "ground_state": {"method": "r²SCAN+U+rVV10", "program": "dft", "energy_above_hull_meV_per_atom": 59, "band_gap_eV": 0.97, "band_gap_with_spin_orbit_eV": 0.96, "magnetic_order": "ferrimagnetic", "kind_of_order_is_decided_in_this_method": false}, "notes_on_the_results": {"notes": ["Both edges belong to the minority spin.", "Spin–orbit coupling doesn't change the gap in r²SCAN+U+rVV10 on this structure, and so is taken not to change HSE06's.", "The remaining notes are on the crystal's structure and ground state.", "The crystal's relaxation began in space group C2/m with 12 atoms in the primitive cell, and didn't keep that symmetry.", "The magnetic order is undecided, since the lowest states are too close to rank with confidence."]}, "run_times": {"this_property": ["HSE06 single point with band energies (12 atoms, 24 k-points, bands at 5 k-points, spin-polarised): 85 s on 16 vCPUs (Intel Xeon)."]}}